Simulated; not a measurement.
{"material": "amorphous Ba₃₈Hf₃₈Zr₂₄ oxide", "family": "amorphous high-κ oxides", "design": {"base": "Hf", "second": "Zr", "second_percent": 24, "third": "Ba", "third_percent": 38, "fourth": null, "fourth_percent": 0, "nitrogen": 0}, "nominal_atomic_percent": {"Ba": 14.5, "Hf": 14.5, "O": 61.83, "Zr": 9.16}, "method": "One cell of this glass, which learned potentials quenched from the melt and DFT then relaxed. One cell's values scatter about the glass's. Springs kept the hot anions from pairing. So fast a quench leaves more disorder than a real glass has, and the composition may really crystallise or unmix. VASP then calculated the cells in r²SCAN+rVV10 at one k-point, without spin. A cell counts as relaxed if no force is over 0.15 eV/Å. A learned potential proposes how the ions follow a strain or a field, and directions in which it slides are pinned. That can leave one cell's modulus a fifth too high. The moduli are Voigt's averages, an upper bound. Neighbours are counted within 1.32 times the cation's usual distance to its three nearest anions, and their means are over the cations. The mean bond length averages each kind of bond's median. The formation energy is from the elements' crystals and molecules, whose runs had their own cutoff and k-meshes, with no correction. The electrons' responses are plain r²SCAN's. The spectrum is of independent electrons on a finer mesh, with the empty bands raised by HSE06's shift. Tauc's line is fitted where α is 30,000 to 200,000 per cm, and no gap is given where it ends well below the cells' lowest transitions. The index is at 633 nm, from ε∞ in a finite field, with that spectrum's dispersion.", "check_against_measurements": {"summary": "Against measurements on dense films and bulk glasses of oxides and oxynitrides, this method's mean error, and its root-mean-square error in a change, were: density 1% low and 5% (45 cases); Young's modulus 18% low and 21% (29 cases); index 1% high and 3% (34 cases); dielectric constant κ 3% low and 37% (76 cases); Tauc gap 13% low and 23% (31 cases, and 1 with no value). Over amorphous materials of all sorts, they were 1% high and 2% for 50 bond lengths, and 1% high and 13% for 53 coordination numbers. No formation energy or thermal conductivity was compared.", "properties": {"density": {"bar": "met", "least_change_taken_as_resolved": "12%"}, "Young's modulus": {"bar": "missed, with an error in a change of 21% (23% among films), against a bar of 11% and 64% for predicting no change", "least_change_taken_as_resolved": "26%"}, "refractive index": {"bar": "missed, with an error in a change of 4.1% among films, against a bar of 3.5% and 19% for predicting no change", "least_change_taken_as_resolved": "7%"}, "dielectric constant κ": {"bar": "missed, with an error in a change of 37% (45% among films), against a bar of 15% and 90% for predicting no change", "least_change_taken_as_resolved": "57%"}, "Tauc gap": {"bar": "missed, with an error in a change of 23%, against a bar of 9% and 39% for predicting no change", "least_change_taken_as_resolved": "26%"}, "mean bond length": {"bar": "missed, with an error in a change of 2.7% among films, against a bar of 2% and 22% for predicting no change", "least_change_taken_as_resolved": "4%"}, "mean coordination number": {"bar": "missed, with an error in a change of 13% (15% among films), against a bar of 10% and 69% for predicting no change", "least_change_taken_as_resolved": "17%"}}}, "atoms_in_the_cell": {"Ba": 15, "Hf": 15, "O": 63, "Zr": 9}, "density_g_per_cm3": 6.541, "youngs_modulus_gpa": 73.037, "mean_coordination": 6.333, "mean_bond_length_angstrom": 2.391, "formation_energy_ev_per_atom": -3.534, "bulk_modulus_gpa": 67.316, "shear_modulus_gpa": 27.683, "failures": [], "structure_from_the_learned_potential": {"cubic_cell_side_angstrom": 11.891, "positions_angstrom": {"Ba": [[1.681, 11.113, 2.54], [5.834, 3.38, 8.859], [10.921, 9.697, 9.009], [1.315, 3.156, 2.674], [11.084, 9.715, 5.04], [6.995, 7.779, 9.065], [3.199, 9.652, 5.916], [2.608, 7.409, 8.993], [8.3, 9.177, 0.972], [2.681, 7.212, 3.328], [0.185, 7.414, 0.78], [7.35, 0.824, 5.24], [9.283, 4.51, 10.784], [9.628, 1.046, 9.394], [5.08, 11.012, 8.603]], "Hf": [[4.058, 1.756, 0.191], [9.13, 5.671, 2.248], [6.183, 6.62, 3.128], [11.728, 1.79, 5.975], [4.974, 6.65, 6.319], [11.419, 5.3, 4.864], [5.78, 5.926, 11.861], [5.096, 11.654, 2.506], [8.691, 6.96, 5.894], [1.533, 0.269, 8.355], [2.08, 10.17, 10.923], [11.15, 6.568, 7.665], [2.826, 4.783, 11.529], [6.929, 0.332, 11.415], [2.478, 4.635, 6.044]], "O": [[11.259, 5.412, 9.291], [8.167, 6.108, 4.038], [4.261, 9.885, 2.392], [4.785, 7.987, 7.771], [7.846, 2.181, 11.628], [2.436, 9.077, 0.757], [3.36, 3.301, 4.67], [7.431, 11.42, 9.671], [3.043, 0.171, 7.058], [2.566, 0.2, 11.53], [6.303, 7.878, 11.654], [4.663, 3.848, 0.013], [0.28, 11.753, 10.136], [9.639, 1.452, 6.107], [1.653, 2.735, 6.742], [4.011, 11.816, 4.297], [7.116, 8.314, 2.881], [6.971, 6.497, 6.76], [9.809, 5.186, 6.426], [2.231, 10.361, 8.868], [1.759, 5.488, 1.091], [11.058, 2.795, 7.703], [2.124, 4.823, 9.676], [6.939, 5.325, 1.664], [1.441, 9.241, 4.182], [3.533, 1.059, 1.974], [3.976, 9.479, 10.621], [10.843, 7.173, 5.519], [5.159, 5.498, 4.443], [11.437, 2.866, 10.465], [8.599, 1.398, 2.664], [6.306, 2.828, 3.452], [9.497, 6.816, 0.723], [8.406, 3.106, 8.639], [6.065, 10.475, 6.21], [0.388, 8.116, 7.826], [0.662, 5.166, 6.938], [4.45, 4.675, 6.878], [6.789, 11.07, 3.428], [0.521, 8.917, 10.724], [9.38, 7.548, 7.88], [5.932, 10.673, 0.567], [5.045, 1.912, 6.187], [11.783, 1.189, 1.162], [10.968, 5.767, 2.994], [1.449, 5.153, 4.369], [7.291, 3.448, 6.071], [10.508, 10.671, 2.592], [11.145, 3.325, 4.786], [8.472, 8.876, 5.361], [2.255, 2.819, 0.14], [1.75, 2.0, 9.357], [9.174, 3.865, 1.548], [11.869, 11.888, 7.173], [6.803, 5.431, 10.269], [5.202, 1.131, 10.512], [8.942, 11.576, 0.144], [3.973, 6.387, 11.108], [4.783, 7.028, 1.744], [5.916, 1.312, 1.211], [5.212, 8.001, 4.727], [2.943, 6.659, 6.066], [1.19, 1.066, 4.617]], "Zr": [[7.452, 2.732, 1.753], [0.578, 3.741, 8.814], [4.611, 8.938, 0.589], [3.207, 1.346, 5.432], [5.501, 3.58, 5.104], [6.677, 9.465, 4.652], [0.842, 1.505, 11.24], [9.121, 3.322, 6.835], [9.988, 0.377, 1.671]]}}, "structure_relaxed_by_dft": {"cubic_cell_side_angstrom": 11.857, "positions_angstrom": {"Ba": [[1.67, 11.094, 2.543], [5.822, 3.378, 8.821], [10.83, 9.65, 9.068], [1.343, 3.155, 2.659], [11.053, 9.704, 5.09], [6.944, 7.785, 9.061], [3.178, 9.603, 5.909], [2.568, 7.399, 8.958], [8.305, 9.165, 0.953], [2.698, 7.178, 3.299], [0.174, 7.439, 0.885], [7.297, 0.809, 5.239], [9.257, 4.502, 10.731], [9.617, 1.04, 9.319], [5.051, 10.982, 8.565]], "Hf": [[4.048, 1.763, 0.18], [9.102, 5.64, 2.242], [6.181, 6.587, 3.134], [11.696, 1.774, 5.97], [4.956, 6.64, 6.304], [11.385, 5.293, 4.867], [5.759, 5.886, 11.841], [5.092, 11.625, 2.486], [8.645, 6.939, 5.893], [1.506, 0.216, 8.353], [2.096, 10.129, 10.913], [11.109, 6.57, 7.651], [2.827, 4.788, 11.487], [6.913, 0.346, 11.36], [2.474, 4.634, 6.03]], "O": [[11.263, 5.42, 9.279], [8.133, 6.083, 4.038], [4.306, 9.821, 2.431], [4.752, 8.004, 7.734], [7.799, 2.207, 11.567], [2.448, 9.081, 0.787], [3.346, 3.282, 4.663], [7.42, 11.396, 9.612], [3.009, 0.152, 7.047], [2.58, 0.207, 11.482], [6.321, 7.846, 11.644], [4.661, 3.865, 0.022], [0.29, 11.687, 10.137], [9.614, 1.401, 6.097], [1.641, 2.747, 6.722], [4.033, 11.807, 4.283], [7.12, 8.28, 2.842], [6.935, 6.456, 6.768], [9.782, 5.194, 6.437], [2.226, 10.28, 8.846], [1.767, 5.491, 1.1], [11.022, 2.791, 7.679], [2.164, 4.79, 9.615], [6.927, 5.252, 1.671], [1.419, 9.2, 4.153], [3.515, 1.069, 1.963], [3.982, 9.433, 10.59], [10.79, 7.161, 5.508], [5.103, 5.475, 4.419], [11.403, 2.85, 10.43], [8.564, 1.42, 2.659], [6.231, 2.785, 3.421], [9.469, 6.792, 0.717], [8.378, 3.089, 8.574], [6.025, 10.433, 6.165], [0.349, 8.156, 7.774], [0.657, 5.173, 6.915], [4.436, 4.677, 6.859], [6.8, 11.06, 3.387], [0.54, 8.855, 10.718], [9.335, 7.538, 7.878], [5.924, 10.647, 0.551], [5.031, 1.911, 6.216], [11.771, 1.177, 1.178], [10.939, 5.747, 2.988], [1.444, 5.131, 4.355], [7.284, 3.45, 5.997], [10.478, 10.621, 2.575], [11.049, 3.321, 4.825], [8.433, 8.849, 5.341], [2.25, 2.83, 0.122], [1.733, 1.967, 9.312], [9.182, 3.841, 1.53], [11.811, 11.833, 7.158], [6.781, 5.421, 10.238], [5.185, 1.138, 10.456], [8.921, 11.58, 0.132], [3.969, 6.395, 11.07], [4.793, 6.976, 1.731], [5.899, 1.302, 1.183], [5.228, 7.947, 4.691], [2.922, 6.661, 6.047], [1.186, 1.047, 4.61]], "Zr": [[7.415, 2.757, 1.731], [0.593, 3.732, 8.776], [4.632, 8.899, 0.596], [3.203, 1.34, 5.439], [5.476, 3.571, 5.076], [6.656, 9.446, 4.595], [0.837, 1.503, 11.215], [9.109, 3.301, 6.767], [9.958, 0.39, 1.682]]}}, "run_times": ["melt and quench on the learned potential PET-MAD-S 1.6 (with VASP's single points, to correct its pressure), 6 runs (97 to 102 atoms): 5,033 to 22,334 s each on 4 vCPUs (AMD EPYC, Intel Xeon).", "r²SCAN+rVV10 relaxation in VASP, 6 runs (97 to 102 atoms): 561 to 1,966 s each on 16 vCPUs (AMD EPYC, Intel Xeon).", "r²SCAN response to a field in VASP, 4 runs (97 to 102 atoms): 1,364 to 3,270 s each on 16 vCPUs (AMD EPYC, Intel Xeon).", "r²SCAN+rVV10 force constants in VASP, 4 runs (97 to 102 atoms): 651 to 1,901 s each on 16 vCPUs (AMD EPYC, Intel Xeon).", "r²SCAN+rVV10 elastic constants in VASP, 6 runs (97 to 102 atoms): 1,310 to 1,882 s each on 16 vCPUs (AMD EPYC, Intel Xeon).", "HSE06 levels in VASP, 4 runs (97 to 102 atoms): 340 to 474 s each on 16 vCPUs (AMD EPYC, Intel Xeon).", "r²SCAN optical spectrum in VASP, 4 runs (97 to 102 atoms): 792 to 1,245 s each on 16 vCPUs (AMD EPYC, Intel Xeon)."]}